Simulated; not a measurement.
{"formula": "AgCuHgGeS4", "space_group": "I-4", "property": "point defect", "of": {"defect": "Sr on Ag's site"}, "method": {"name": "r²SCAN supercell at one k-point, searched from several starting structures in PBEsol, corrected for its size, and set against HSE06's band edges", "program": "VASP 6.6.1, with our DFT code for the band edges and the permittivity, and pydefect 0.10.1 for the correction", "known_error": "Twenty donors' levels were 0.15 eV from measured ones on average, but the seven deeper than 0.1 eV were 0.4 off and the worst 1.4; formation energies were 0.5 eV off for Schottky and Frenkel pairs, nearly all in halides, and a like calculation of neutral oxygen vacancies was 0.8 eV off."}, "notes": ["Charges from +1 to −1 were calculated, in a supercell of 48 atoms whose images lie 10.4 Å apart. There, at one mean-value k-point, away from Γ, VASP relaxed eight defect structures with PBEsol, and then, with r²SCAN, the best at each charge that the defect held. A relaxation stops, often at its first step in the second functional, once it is predicted to gain under 4 meV more in the first or 8 meV in the second, and that gain is counted. One that runs out of steps may have up to 50 meV left. The size correction (after Kumagai and Oba) uses a static permittivity of 11.8 to 16.1 by axis, from our DFT code's perturbation theory with r²SCAN. That functional gives this crystal a direct gap of only 0.28 eV, so the permittivity is a rough one, from a coarse k-mesh that avoids the points of high symmetry.", "Only the nearest neighbours are listed, so longer bonds may be left out.", "The remaining notes are on the crystal's structure and ground state.", "r²SCAN puts Cu's and Ag's filled d levels too high, so such a compound's gap is typically 0.6 to 1.1 eV too narrow, and can close."], "caution": "Some of these results are doubtful; see the notes after them.", "structure": {"cell": {"a": 5.632, "c": 10.804}, "sites": [["Ag", "2a", 0, 0, 0], ["Cu", "2b", 0, 0, 0.5], ["Hg", "2c", 0, 0.5, 0.25], ["Ge", "2d", 0, 0.5, 0.75], ["S", "8g", 0.2051, 0.2579, 0.6237]], "relaxed_in": "r²SCAN", "starting_structure": "a calculated one from the Open Quantum Materials Database"}, "values": {"host_band_gap_eV": 1.04, "stable_charges": [1, 0], "transition_levels": [{"charges": "+1/0", "above_valence_band_eV": 1.03, "below_conduction_band_eV": 0.01, "kind": "shallow donor"}], "formation_energy_with_fermi_level_at_valence_band_top_eV": {"+1": 0.81, "0": 1.85}, "formation_energy_with_fermi_level_in_mid_gap_eV": 1.33, "growth_for_these_energies": {"favours_the_defect": "most", "chemical_potentials_from_elements_at_0_K_eV": {"Sr": -4.81, "Ag": -0.1}, "in_equilibrium_with": ["the phases into which the crystal would decompose, in its place", "elemental Hg", "solid Ag₂HgGeS₄ from the Materials Project", "solid HgS from the Materials Project", "solid Cu₅Ge₂S₇ (structure by analogy)", "solid SrHgGeS₄ (structure by analogy)"]}}, "ground_state": {"method": "r²SCAN", "program": "our DFT code", "energy_above_hull_meV_per_atom": 6, "magnetic_order": "none"}, "notes_on_the_results": {"notes": ["Aligned by the mean electrostatic potential, HSE06's valence-band top lies 0.58 eV below r²SCAN's, and its conduction-band bottom 0.17 eV above r²SCAN's, whose gap is 0.28 eV with the supercell's settings. These values leave out spin–orbit coupling, which narrows the ground state's gap by 0.03 eV. Unless it is said below, a deep level stays put while those edges move, so its depth changes by that edge's shift.", "The level (+1/0) is shallow: no deeper state of its electron was found by a search that began in PBEsol, and a hydrogen-like model with a calculated band mass of 0.12 free-electron masses binds it by under 0.01 eV.", "At a charge of +1, it has 4 S at 2.78 Å, where Ag had 4 S at 2.53 Å.", "These energies put the crystal 6 meV per atom above its competing phases of other formulas, which is within the functional's error, so it is taken as level with them, which narrows the chemical potentials' range or fixes them.", "At a charge of −1 the extra electrons spread widely from each of the search's usual starting structures that settled in PBEsol, whose conduction band lies too low. So three distorted starting structures were relaxed again at a k-point where that band lies 0.40 eV higher. The lowest structure that kept those electrons localised was relaxed in r²SCAN at the usual k-point, and kept them there too.", "With the Fermi level at the valence-band top, the formation energy is 3.97 eV at a charge of −1. By these runs that charge is never stable, and in a larger cell the defect may not keep it."]}, "run_times": {"this_property": ["Our DFT code, r²SCAN single point (8 atoms, 4×4×4 k-mesh): 8 s on 4 vCPUs (Intel Xeon Platinum 8488C).", "Our DFT code, HSE06 single point with band energies (8 atoms, 5×5×5 k-mesh, bands at 1 k-point): 70 s on 16 vCPUs (AMD EPYC).", "Our DFT code, r²SCAN single point with band energies (8 atoms, 5×5×5 k-mesh, bands at 4 k-points): 10 s on 4 vCPUs (AMD EPYC).", "Our DFT code, r²SCAN DFPT permittivity and Born charges with their ground state (8 atoms, 4×4×4 k-mesh): 6.6 min on 4 vCPUs (AMD EPYC).", "Our DFT code, r²SCAN DFPT Γ-point phonons with their ground state (8 atoms, 4×4×4 k-mesh): 6.0 min on 16 vCPUs (AMD EPYC).", "pydefect, finite-size charge corrections, 8 runs: 2 to 3 s each on 4 vCPUs (AMD EPYC), summing to 18 s.", "Its runs, timed or not, include those on the perfect crystal, and any on an element, but not those behind its hull of competing phases."]}}